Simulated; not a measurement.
{"formula": "BeSiP2", "space_group": "I-42d", "property": "point defect", "of": {"defect": "Fe on Be's site"}, "method": {"name": "r²SCAN supercell at one k-point, searched from several starting structures in PBEsol, corrected for its size, and set against HSE06's band edges", "program": "VASP 6.6.1, with our DFT code for the band edges and the permittivity, and pydefect 0.10.1 for the correction", "known_error": "Twenty-nine levels of Ti to Cu, nearly all in tetrahedral semiconductors, were 0.2 eV from measured ones on average, but both in gaps of over 3.5 eV were 0.8 too high; formation energies were 0.5 eV off for Schottky and Frenkel pairs, nearly all in halides, and a like calculation of neutral oxygen vacancies was 0.8 eV off."}, "notes": ["Charges from +2 to −4 were calculated, in a supercell of 48 atoms whose images lie 9.6 Å apart. There, at one mean-value k-point, away from Γ, VASP relaxed 31 defect structures with PBEsol, and then, with r²SCAN, the best at each charge that the defect held. A relaxation stops, often at its first step in the second functional, once it is predicted to gain under 4 meV more in the first or 8 meV in the second, and that gain is counted. One that runs out of steps may have up to 50 meV left. The size correction (after Kumagai and Oba) uses a static permittivity of 9.7 to 10.1 by axis.", "Where Fe has a partly filled d or f shell, its levels are less sure, since r²SCAN misplaces such a shell.", "An electron that might trap itself beside it wasn't sought. Only the nearest neighbours are listed, so longer bonds may be left out.", "The remaining notes are on the crystal's structure and ground state.", "The gap in r²SCAN is typically 20 to 30% too narrow, by our tests."], "caution": "Some of these results are doubtful; see the notes after them.", "values": {"host_band_gap_eV": 1.87, "stable_charges": [1, 0, -1], "transition_levels": [{"charges": "+1/0", "above_valence_band_eV": 0.46, "below_conduction_band_eV": 1.41}, {"charges": "0/-1", "above_valence_band_eV": 1.47, "below_conduction_band_eV": 0.4}], "formation_energy_with_fermi_level_at_valence_band_top_eV": {"+2": 0.89, "+1": 0.63, "0": 1.09, "-1": 2.56, "-2": 5.35}, "formation_energy_with_fermi_level_in_mid_gap_eV": 1.09, "growth_for_these_energies": {"favours_the_defect": "most", "chemical_potentials_from_elements_at_0_K_eV": {"Fe": -0.64, "Be": -1.05}, "in_equilibrium_with": ["solid FeP₂ from the Materials Project", "solid FeSi₂ from the Materials Project", "solid FeSi₄P₄ from the Materials Project"]}, "unpaired_electrons": {"+1": 5, "0": 4, "-1": 3}, "capture_of_a_carrier": {"charge_before": 1, "captures": "electron", "zero_phonon_line_eV": 1.41, "relaxation_energy_eV": 0.11, "mean_phonon_energy_meV": null, "huang_rhys_factor": null, "classical_barrier_to_nonradiative_capture_eV": null, "emission_peak_if_radiative_eV": 1.31, "emission_width_at_300_K_eV": 0.18}}, "structure": {"cell": {"a": 5.117, "c": 10.201}, "sites": [["Be", "4a", 0, 0, 0], ["Si", "4b", 0, 0, 0.5], ["P", "8d", 0.2367, 0.25, 0.125]], "relaxed_in": "r²SCAN", "starting_structure": "a calculated one from the Alexandria database"}, "ground_state": {"method": "r²SCAN", "program": "our DFT code", "energy_above_hull_meV_per_atom": 0, "magnetic_order": "none"}, "notes_on_the_results": {"notes": ["Aligned by the mean electrostatic potential, HSE06's valence-band top lies 0.33 eV below r²SCAN's, and its conduction-band bottom 0.07 eV above r²SCAN's, whose gap is 1.47 eV with the supercell's settings. Unless it is said below, a deep level stays put while those edges move, so its depth changes by that edge's shift.", "At a charge of 0, with four unpaired electrons and 92% of the atoms' spin on one Fe, it has 4 P at 2.29 Å, where Be had 4 P at 2.17 Å. At a charge of −1, with three unpaired electrons and 95% of the atoms' spin on one Fe, it has 4 P at 2.24 Å, where Be had 4 P at 2.17 Å. At a charge of +1, with five unpaired electrons and 85% of the atoms' spin on one Fe, it has 4 P at 2.31 Å, where Be had 4 P at 2.17 Å.", "At a charge of +1 the defect can capture an electron from the conduction-band bottom, which frees 1.41 eV. The atoms then move, by 0.6 amu^½ Å in mass-weighted distance, and give 0.11 eV to phonons, so the emission peaks at 1.31 eV. Of that relaxation, 0.03 eV is the correction for the cell's size, mostly for the ions' polarisation beyond it. The motion and its forces are only those within the cell. They relax too little within the cell for the phonons' energy to be told from noise, but by a classical estimate the band is 0.18 eV wide at half its height at 300 K. As it came, that energy is 47 meV, for a Huang–Rhys factor of 2.3, which is only for information. The two states' parabolas cross 4.0 eV up, which is the classical barrier to capture without light. Any error in HSE06's gap passes into these energies. This isn't the light of a transition within Fe's own d or f shells, which wasn't calculated. With so little relaxation the barrier can't be told from noise either. In our tests in GaN, this method's emission peaks were 0.15 to 0.9 eV too low.", "With the Fermi level at the valence-band top, the formation energy is 8.46 eV at a charge of −3 and 12.24 eV at −4. By these runs those charges are never stable, and in a larger cell the defect may not keep them."]}, "run_times": {"this_property": ["Our DFT code, r²SCAN single point (8 atoms, 75 k-points): 4 s on 4 vCPUs (Intel Xeon 6975P-C).", "Our DFT code, HSE06 single point with band energies (8 atoms, 147 k-points, bands at 2 k-points): 4.2 min on 16 vCPUs (Intel Xeon).", "Our DFT code, r²SCAN single point with band energies (8 atoms, 147 k-points, bands at 4 k-points): 6 s on 4 vCPUs (Intel Xeon).", "Our DFT code, r²SCAN DFPT Γ-point phonons, permittivity and Born charges with their ground state (8 atoms, 200 k-points, 600-point k-mesh for the density and further k-points of its own for the field's response): 17 s on 16 vCPUs (AMD EPYC).", "pydefect, finite-size charge corrections, 38 runs: 1 to 3 s each on 4 vCPUs (AMD EPYC), summing to 96 s.", "Its runs, timed or not, include those on the perfect crystal, and any on an element, but not those behind its hull of competing phases."]}}